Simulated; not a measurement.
{"formula": "Y2Zn15Ga2", "space_group": "R-3m", "property": "optical response and colour of a metal", "method": {"name": "r²SCAN", "program": "dft", "known_error": "In our tests on 21 metals, its reflectance near 633 nm missed the measured one by 4 percentage points in the median, but by 19 to 28 in copper, TiN and AuAl₂, and in an earlier test by 38 in VN."}, "notes": ["The spectrum is that of independent particles, without local fields or spin–orbit coupling. The free electrons' damping isn't calculated, but taken as 0.1 eV. The transitions between bands are smeared by 0.1 eV, and their lifetimes, which would smooth peaks and dips, are left out.", "A reflectance is a flat surface's at normal incidence, and the colour is that of its mirror reflection in daylight. They and ε are means over polarisations. The film is free-standing and has that mean ε, and the sunlight is AM1.5G. The sphere is far smaller than the wavelength, and a value for a range is a mean over photon energy.", "The lowest plasmon is taken as the first energy at which ε₁ rises through zero with an ε₂ under 2, or under 5 if that zero is sharp. The strongest peak of energy loss can lie far higher. Over 8 eV ε₁ often grazes zero, so the plasmon can be many eV wide, and another zero could have counted. Its energy hasn't been tested against measurement."], "values": {"unscreened_plasma_energy_of_free_electrons_eV": 4.54, "least_unscreened_plasma_energy_over_polarisations_eV": 4.3, "polarisation_of_plasmon_and_onset": "along c", "lowest_plasmon_eV": 12.96, "interband_onset_eV": null, "reflectance_percent": {"450 nm": 70, "550 nm": 64, "633 nm": 62, "650 nm": 61}, "permittivity_at_633_nm": {"ε1": 2.3, "ε2": 36}, "interband_ε2": {"0.5 eV": 60, "0.75 eV": 54, "1 eV": 51, "1.25 eV": 42, "1.5 eV": 34, "2 eV": 36, "3 eV": 22, "5 eV": 5.1}, "colour_CIELAB": {"L*": 84, "a*": 0, "b*": -5, "C*": 5}, "sunlight_absorbed_by_an_opaque_piece_percent": 34, "daylight_through_a_10_nm_film_percent": 11, "width_of_hyperbolic_range_eV": 0.0, "absorption_of_a_small_sphere_in_water_um2_per_um3": {"400 to 700 nm": 7.7, "700 to 1350 nm": 3.6}, "mean_interband_ε2_from_800_to_2500_nm": 48}, "structure": {"cell": {"a": 8.954, "c": 12.857}, "sites": [["Y", "6c", 0, 0, 0.3343], ["Zn", "9d", 0.5, 0, 0.5], ["Zn", "18f", 0.3066, 0, 0], ["Zn", "18h", 0.1611, 0.8389, 0.4895], ["Ga", "6c", 0, 0, 0.0986]], "relaxed_in": "r²SCAN", "starting_structure": "a calculated one from the Alexandria database"}, "ground_state": {"method": "r²SCAN", "program": "dft", "energy_above_hull_meV_per_atom": 11, "magnetic_order": "none"}, "notes_on_the_results": {"notes": ["The free electrons' plasma energy is 4.54 eV (4.3 across c and 5.0 along c). The plasmon is given for light polarised along c, where the crystal conducts best. That polarisation's ε₁ first rises through zero at 1.33 eV, but with an ε₂ of 29 that is too damped to count as a plasmon. The lowest zero that is sharp, or has little loss, is the plasmon at 12.96 eV.", "For light polarised along c, the ε₂ of the transitions between bands is already over 1 at 0.3 eV, the lowest energy that is looked at, so no onset is given. A clear window, in which it stays under 1 just above the plasmon, is looked for only where the plasmon lies under 5 eV.", "At 633 nm, depending on the polarisation, it reflects 63% across c and 58% along c, a contrast of 5 points.", "The absorption of a small sphere of it in water has no strong, clear peak between 0.5 and 5 eV, but rises to 60 μm² per μm³ by 5 eV. The sphere's plasmon needs ε₁ near −3.5 and a small ε₂.", "From 1.95 eV to 2.42 eV, ε₁ is negative for one polarisation and positive for another, and that is the widest of several such stretches. But to count as hyperbolic it has to be larger in size than ε₂ in both, and no such range is 0.05 eV wide. Within that stretch it comes nearest at 2.30 eV, where ε is −6.6 + 38i across c and 5.9 + 36i along c."]}, "run_times": {"this_property": ["r²SCAN single point with independent-particle optics (19 atoms, 200 k-points, 216 bands, k·p interpolation between the k-points): 2.8 min on 4 vCPUs (AMD EPYC)."]}}